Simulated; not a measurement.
{"formula": "AuIrSe2", "space_group": "R-3m", "property": "Seebeck coefficient against doping and temperature", "of": {"carriers": "electrons"}, "method": {"name": "Boltzmann equation at a constant relaxation time, on r²SCAN's bands with spin–orbit coupling", "program": "The DFT code and BoltzTraP2 26.3.1", "known_error": "In our tests on 18 doped crystals with gaps under 1 eV in r²SCAN, it missed 76 measured coefficients by 24 μV/K in the median, and nine in ten by under 100."}, "notes": ["BoltzTraP2 interpolated the bands from 454 k-points that symmetry leaves distinct, and misses further points near the edges by about 1 meV.", "Each mass is that of one parabolic band with as many electrons and the same conductivity or Seebeck coefficient. Those are of the electrons alone, and count the undoped crystal's own among them.", "The values without an axis are for grains of all orientations side by side.", "While one sign of carrier conducts, the coefficient depends on how the relaxation time changes with energy, and not on its length. The second set of values has scattering in proportion to the density of states, which in doped crystals missed measurements by more, nearly always falling short, and sometimes had the wrong sign.", "The highest power factor is sought among the dopings of 10¹⁷ to 10²¹ per cm³ that give the coefficient the carriers' own sign, and leave the Fermi level within 0.5 eV of the gap.", "Doping only moves the Fermi level in the static crystal's bands, which is crude at 10²¹ per cm³. Phonon drag and polarons are left out, and whether the crystal can be so doped or so heated isn't calculated."], "caution": "Some of these results are doubtful; see the notes after them.", "values": {"net_doping_per_cm3": [1e+18, 1e+19, 1e+20, 1e+21], "seebeck_coefficient_microvolt_per_K": {"300 K": [-516, -320, -141, -39], "600 K": [-603, -411, -221, -78], "900 K": [-359, -447, -275, -114]}, "seebeck_coefficient_with_scattering_by_density_of_states_microvolt_per_K": {"300 K": [-464, -269, -102, -16], "600 K": [-552, -358, -170, -34], "900 K": [-427, -398, -216, -56]}, "seebeck_coefficient_by_axis_microvolt_per_K": {"a": {"300 K": [-516, -320, -141, -39], "600 K": [-604, -412, -221, -79], "900 K": [-397, -451, -276, -116]}, "c": {"300 K": [-516, -319, -141, -39], "600 K": [-601, -411, -220, -77], "900 K": [-309, -441, -273, -112]}}, "conductivity_over_relaxation_time_1e18_per_ohm_m_s": {"300 K": [0.08, 0.8, 7.8, 68], "600 K": [0.077, 0.76, 7.5, 67], "900 K": [0.24, 0.77, 7.2, 64]}, "conductivity_over_relaxation_time_by_axis_1e18_per_ohm_m_s": {"a": {"300 K": [0.07, 0.7, 6.9, 60], "600 K": [0.068, 0.67, 6.6, 59], "900 K": [0.2, 0.67, 6.3, 57]}, "c": {"300 K": [0.1, 1.0, 9.8, 85], "600 K": [0.097, 0.95, 9.4, 83], "900 K": [0.31, 0.96, 8.9, 79]}}, "undoped_seebeck_coefficient_microvolt_per_K": {"600 K": -382, "900 K": -282}, "undoped_seebeck_coefficient_with_scattering_by_density_of_states_microvolt_per_K": {"600 K": -591, "900 K": -399}, "undoped_seebeck_coefficient_by_axis_microvolt_per_K": {"a": {"600 K": -462, "900 K": -332}, "c": {"600 K": -284, "900 K": -219}}, "undoped_conductivity_over_relaxation_time_1e18_per_ohm_m_s": {"600 K": 0.01, "900 K": 0.21}, "undoped_conductivity_over_relaxation_time_by_axis_1e18_per_ohm_m_s": {"a": {"600 K": 0.0082, "900 K": 0.17}, "c": {"600 K": 0.013, "900 K": 0.28}}, "undoped_carriers_of_each_sign_per_cm3": {"600 K": 9.7e+16, "900 K": 2.2e+18}, "fermi_level_above_the_conduction_band_bottom_eV": {"300 K": [-0.09, -0.03, 0.05, 0.28], "600 K": [-0.24, -0.12, 0.02, 0.26], "900 K": [-0.33, -0.22, -0.04, 0.24]}, "conductivity_mass_in_electron_masses": {"300 K": [0.35, 0.35, 0.36, 0.41], "600 K": [0.37, 0.37, 0.37, 0.42], "900 K": [0.39, 0.39, 0.39, 0.44]}, "seebeck_mass_in_electron_masses": {"300 K": [1.2, 1.2, 1.2, 1.3], "600 K": [1.2, 1.2, 1.2, 1.4], "900 K": [1.3, 1.3, 1.3, 1.4]}, "highest_power_factor_over_relaxation_time_1e10_W_per_m_K2_s": {"300 K": 16, "600 K": 44, "900 K": 84}, "doping_at_that_power_factor_per_cm3": {"300 K": 1e+20, "600 K": 4e+20, "900 K": 1e+21}, "seebeck_coefficient_at_that_power_factor_microvolt_per_K": {"300 K": -134, "600 K": -129, "900 K": -116}, "gap_of_these_bands_eV": 0.79}, "structure": {"cell": {"a": 3.751, "c": 21.899}, "sites": [["Au", "3a", 0, 0, 0], ["Ir", "3b", 0, 0, 0.5], ["Se", "6c", 0, 0, 0.1107]], "relaxed_in": "r²SCAN", "starting_structure": "a calculated one from the Alexandria database"}, "ground_state": {"method": "r²SCAN", "program": "dft", "energy_above_hull_meV_per_atom": 36, "magnetic_order": "none"}, "notes_on_the_results": {"notes": ["The undoped crystal's own electrons and holes change the coefficient by 10 μV/K or more up to 10¹⁹ per cm³ at 900 K, and the second set's often at heavier doping and lower temperature too. Those values hang on the gap, and on giving electrons and holes the same relaxation time. r²SCAN usually makes a gap too narrow. HSE06 gives these bands a gap of 1.40 eV.", "The bands have a gap of 0.79 eV, against a gap of 0.86 eV without spin–orbit coupling.", "Within 0.3 eV of their bottom, the conduction bands have minima at a point near k = (0, 0.32, 0.85) (6 valleys). Here k is in the reciprocal axes of the conventional cell. Valleys with a barrier of under 15 meV between them count as one.", "The undoped values hang on the gap, and the coefficient above all on the assumption that electrons and holes have the same relaxation time. At 600 K they hold only for a perfect crystal, since a real one's defects can outnumber so few carriers. At 300 K the gap is too wide for the sums to give them.", "The remaining notes are on the crystal's structure and ground state.", "At its size, the gap in r²SCAN is typically 20 to 40% too narrow, by our tests, and can be under half the real one."]}, "run_times": {"this_property": ["r²SCAN+SOC single point with band energies (4 atoms, 256 k-points, bands at 50 k-points): 13 s on 4 vCPUs (Intel Xeon).", "r²SCAN+SOC single point with band energies, 2 runs (4 atoms, 256 k-points): 8 s (bands at 184 k-points) and 21 s (bands at 260 k-points) on 16 vCPUs.", "BoltzTraP2, band interpolation and Boltzmann transport (4 atoms, 4 bands, 454 irreducible k-points): 5 s on 4 vCPUs (AMD EPYC).", "BoltzTraP2, band interpolation and search for valleys (4 atoms, 4 bands, 454 irreducible k-points): 3 s on 4 vCPUs (AMD EPYC).", "Together these used 9.1 vCPU-minutes."]}}